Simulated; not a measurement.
{"material": "amorphous Tb₀.₇Ba₀.₃O₀.₉₈N₀.₂₅ on 4H-SiC", "family": "amorphous insulators on GaN and silicon carbide", "design": {"channel": "4H-SiC", "host": "Tb", "guest": "Ba", "share": 0.3, "nitrogen": 0.2}, "what": "one periodic stack of amorphous Tb₀.₇Ba₀.₃O₀.₉₈N₀.₂₅ and 4H-SiC(0001), with two interfaces", "formula": "Ba12Tb28C120H24N12O48Si120", "method": "Quenched from the melt with the learned potential PET-MAD, and partly relaxed in r²SCAN (our DFT code) with the channel's inner planes held. The barriers use this stack's line-up, HSE06 edges for the channel, and dielectric-dependent PBE0 edges for the vibrating glass. The channel is two mirrored halves, whose backs are capped with hydrogen and face each other across a gap.", "check_against_measurements": {"summary": "Barriers for holes were compared with 18 photoemission values from three groups, mostly of simple oxides on GaN. A change of insulator within one group's values was 0.63 eV off, against 1.03 eV for predicting no change, but among the metal oxides alone it was hardly better than predicting no change. Barriers for electrons failed the same check (1.6 eV off, no better than no change), and oxynitrides, the interface's own dipole and the other properties are unchecked.", "properties": {"barrier for holes": {"bar": "missed, with an error in a change of 0.63 eV, where 0.5 was allowed and predicting no change gives 1.03", "least_change_taken_as_resolved": "0.65 eV"}}, "failed": {"barrier for electrons": "an error in a change of 1.63 eV, against a bar of 0.50 and 1.60 for predicting no change"}}, "caveats": ["The learned potential treated Tb as Y. DFT has Tb with its 4f shell in the core, so the edges leave out any 4f levels.", "By our own rule, a cell is partly crystallised if its cations' strongest Bragg peak is over half a perfect crystal's. Glassy ones have 0.15 to 0.4 of it, and some lie between.", "The hybrid's gaps of these glasses can miss those of real films by about 2 eV either way. Silica's is 9.9 eV against a measured 8.9 (Afanas'ev and Stesmans, 2000), and MgO's barriers on GaN are 2.3 eV for holes and 0.1 for electrons, against a measured 1.2 and 2.8 (Supardan and colleagues, 2019)."], "caution": "Some of these results are doubtful; see the notes after them.", "quench_ps": 13.8, "partly_crystallised": false, "strongest_bragg_peak_of_the_cations": 0.3, "barriers_ev": {"electrons": 0.135, "holes": -0.097}, "r2scan_gap_at_one_k_point_ev": 0.061, "largest_force_left_ev_angstrom": 0.31, "structure_from_learned_potential": {"lattice_angstrom": [[9.228, 5.328, 0.0], [-9.228, 5.328, 0.0], [0.0, 0.0, 48.474]], "sites_fractional": [["Si", 0.0051, 0.5042, 0.5583], ["Si", 0.1668, 0.8363, 0.569], ["Si", 0.9975, 0.9991, 0.5667], ["Si", 0.1653, 0.3334, 0.5679], ["Si", 0.3379, 0.6679, 0.5664], ["Si", 0.3322, 0.1721, 0.5655], ["Si", 0.4998, 0.4985, 0.5587], ["Si", 0.6662, 0.8418, 0.5678], ["Si", 0.4929, 0.0006, 0.5648], ["Si", 0.6719, 0.3363, 0.5685], ["Si", 0.839, 0.672, 0.5609], ["Si", 0.8324, 0.1678, 0.5653], ["C", 0.1719, 0.6707, 0.5527], ["C", 0.3286, 0.0026, 0.5523], ["C", 0.1635, 0.1684, 0.5528], ["C", 0.3328, 0.499, 0.5525], ["C", 0.4996, 0.8345, 0.5524], ["C", 0.5059, 0.3352, 0.5523], ["C", 0.6681, 0.6706, 0.5543], ["C", 0.8325, 0.0012, 0.5525], ["C", 0.6657, 0.1692, 0.5529], ["C", 0.8356, 0.5029, 0.5525], ["C", 0.0025, 0.8362, 0.552], ["C", 0.0008, 0.3348, 0.5522], ["Si", 0.1687, 0.6688, 0.5132], ["Si", 0.3317, 0.0001, 0.5139], ["Si", 0.1655, 0.1667, 0.5141], ["Si", 0.3324, 0.4991, 0.5131], ["Si", 0.5004, 0.8342, 0.5138], ["Si", 0.5007, 0.3321, 0.5131], ["Si", 0.6672, 0.6685, 0.5129], ["Si", 0.8327, 0.0003, 0.5139], ["Si", 0.6659, 0.1667, 0.514], ["Si", 0.8332, 0.4999, 0.5125], ["Si", 0.0015, 0.8348, 0.5132], ["Si", 0.0002, 0.3325, 0.5129], ["C", 0.1667, 0.5, 0.5005], ["C", 0.3333, 0.8333, 0.5005], ["C", 0.1667, 1.0, 0.5005], ["C", 0.3333, 0.3333, 0.5005], ["C", 0.5, 0.6667, 0.5005], ["C", 0.5, 0.1667, 0.5005], ["C", 0.6667, 0.5, 0.5005], ["C", 0.8333, 0.8333, 0.5005], ["C", 0.6667, 1.0, 0.5005], ["C", 0.8333, 0.3333, 0.5005], ["C", 0.0, 0.6667, 0.5005], ["C", 0.0, 0.1667, 0.5005], ["Si", 0.1667, 0.5, 0.4615], ["Si", 0.3333, 0.8333, 0.4615], ["Si", 0.1667, 1.0, 0.4615], ["Si", 0.3333, 0.3333, 0.4615], ["Si", 0.5, 0.6667, 0.4615], ["Si", 0.5, 0.1667, 0.4615], ["Si", 0.6667, 0.5, 0.4615], ["Si", 0.8333, 0.8333, 0.4615], ["Si", 0.6667, 1.0, 0.4615], ["Si", 0.8333, 0.3333, 0.4615], ["Si", 0.0, 0.6667, 0.4615], ["Si", 0.0, 0.1667, 0.4615], ["C", 0.1667, 0.6667, 0.4484], ["C", 0.3333, 0.0, 0.4484], ["C", 0.1667, 0.1667, 0.4484], ["C", 0.3333, 0.5, 0.4484], ["C", 0.5, 0.8333, 0.4484], ["C", 0.5, 0.3333, 0.4484], ["C", 0.6667, 0.6667, 0.4484], ["C", 0.8333, 0.0, 0.4484], ["C", 0.6667, 0.1667, 0.4484], ["C", 0.8333, 0.5, 0.4484], ["C", 0.0, 0.8333, 0.4484], ["C", 0.0, 0.3333, 0.4484], ["Si", 0.1667, 0.6667, 0.4095], ["Si", 0.3333, 0.0, 0.4095], ["Si", 0.1667, 0.1667, 0.4095], ["Si", 0.3333, 0.5, 0.4095], ["Si", 0.5, 0.8333, 0.4095], ["Si", 0.5, 0.3333, 0.4095], ["Si", 0.6667, 0.6667, 0.4095], ["Si", 0.8333, 0.0, 0.4095], ["Si", 0.6667, 0.1667, 0.4095], ["Si", 0.8333, 0.5, 0.4095], ["Si", 0.0, 0.8333, 0.4095], ["Si", 0.0, 0.3333, 0.4095], ["C", 1.0, 0.5, 0.3966], ["C", 0.1667, 0.8333, 0.3966], ["C", 0.0, 0.0, 0.3966], ["C", 0.1667, 0.3333, 0.3966], ["C", 0.3333, 0.6667, 0.3966], ["C", 0.3333, 0.1667, 0.3966], ["C", 0.5, 0.5, 0.3966], ["C", 0.6667, 0.8333, 0.3966], ["C", 0.5, 1.0, 0.3966], ["C", 0.6667, 0.3333, 0.3966], ["C", 0.8333, 0.6667, 0.3966], ["C", 0.8333, 0.1667, 0.3966], ["Si", 1.0, 0.5, 0.3576], ["Si", 0.1667, 0.8333, 0.3576], ["Si", 0.0, 0.0, 0.3576], ["Si", 0.1667, 0.3333, 0.3576], ["Si", 0.3333, 0.6667, 0.3576], ["Si", 0.3333, 0.1667, 0.3576], ["Si", 0.5, 0.5, 0.3576], ["Si", 0.6667, 0.8333, 0.3576], ["Si", 0.5, 1.0, 0.3576], ["Si", 0.6667, 0.3333, 0.3576], ["Si", 0.8333, 0.6667, 0.3576], ["Si", 0.8333, 0.1667, 0.3576], ["C", 0.1667, 0.6667, 0.3446], ["C", 0.3333, 0.0, 0.3446], ["C", 0.1667, 0.1667, 0.3446], ["C", 0.3333, 0.5, 0.3446], ["C", 0.5, 0.8333, 0.3446], ["C", 0.5, 0.3333, 0.3446], ["C", 0.6667, 0.6667, 0.3446], ["C", 0.8333, 0.0, 0.3446], ["C", 0.6667, 0.1667, 0.3446], ["C", 0.8333, 0.5, 0.3446], ["C", 0.0, 0.8333, 0.3446], ["C", 0.0, 0.3333, 0.3446], ["H", 0.1667, 0.6667, 0.3225], ["H", 0.3333, 0.0, 0.3225], ["H", 0.1667, 0.1667, 0.3225], ["H", 0.3333, 0.5, 0.3225], ["H", 0.5, 0.8333, 0.3225], ["H", 0.5, 0.3333, 0.3225], ["H", 0.6667, 0.6667, 0.3225], ["H", 0.8333, 0.0, 0.3225], ["H", 0.6667, 0.1667, 0.3225], ["H", 0.8333, 0.5, 0.3225], ["H", 0.0, 0.8333, 0.3225], ["H", 0.0, 0.3333, 0.3225], ["Si", 0.9977, 0.4972, 0.9954], ["Si", 0.1686, 0.8373, 0.998], ["Si", 0.9997, 0.9984, 0.9996], ["Si", 0.1642, 0.3332, 0.0106], ["Si", 0.3329, 0.6729, 0.9989], ["Si", 0.3355, 0.1753, 0.9988], ["Si", 0.4994, 0.5023, 0.9991], ["Si", 0.6686, 0.8341, 0.9988], ["Si", 0.5061, 0.0119, 0.9984], ["Si", 0.6654, 0.3427, 0.9992], ["Si", 0.8336, 0.6684, 0.9986], ["Si", 0.8386, 0.1649, 0.9988], ["C", 0.1645, 0.6675, 0.0111], ["C", 0.335, 0.0054, 0.0114], ["C", 0.1655, 0.1655, 0.0135], ["C", 0.3331, 0.5038, 0.0127], ["C", 0.5022, 0.8387, 0.0115], ["C", 0.4984, 0.3375, 0.0131], ["C", 0.6665, 0.6676, 0.0122], ["C", 0.8339, 0.9979, 0.0129], ["C", 0.6722, 0.1745, 0.0119], ["C", 0.8359, 0.5039, 0.0119], ["C", 0.0012, 0.834, 0.0123], ["C", 0.9985, 0.3353, 0.0134], ["Si", 0.1656, 0.6671, 0.0508], ["Si", 0.334, 0.0008, 0.0511], ["Si", 0.1663, 0.1649, 0.053], ["Si", 0.3345, 0.502, 0.0527], ["Si", 0.5006, 0.835, 0.0512], ["Si", 0.5004, 0.334, 0.0518], ["Si", 0.6673, 0.6668, 0.0515], ["Si", 0.8327, 0.9989, 0.0517], ["Si", 0.6674, 0.1679, 0.0512], ["Si", 0.8344, 0.5012, 0.0511], ["Si", 0.9998, 0.8326, 0.0514], ["Si", 0.9981, 0.3341, 0.0527], ["C", 0.1667, 0.5, 0.0648], ["C", 0.3333, 0.8333, 0.0648], ["C", 0.1667, 1.0, 0.0648], ["C", 0.3333, 0.3333, 0.0648], ["C", 0.5, 0.6667, 0.0648], ["C", 0.5, 0.1667, 0.0648], ["C", 0.6667, 0.5, 0.0648], ["C", 0.8333, 0.8333, 0.0648], ["C", 0.6667, 1.0, 0.0648], ["C", 0.8333, 0.3333, 0.0648], ["C", 0.0, 0.6667, 0.0648], ["C", 0.0, 0.1667, 0.0648], ["Si", 0.1667, 0.5, 0.1039], ["Si", 0.3333, 0.8333, 0.1039], ["Si", 0.1667, 1.0, 0.1039], ["Si", 0.3333, 0.3333, 0.1039], ["Si", 0.5, 0.6667, 0.1039], ["Si", 0.5, 0.1667, 0.1039], ["Si", 0.6667, 0.5, 0.1039], ["Si", 0.8333, 0.8333, 0.1039], ["Si", 0.6667, 1.0, 0.1039], ["Si", 0.8333, 0.3333, 0.1039], ["Si", 0.0, 0.6667, 0.1039], ["Si", 0.0, 0.1667, 0.1039], ["C", 0.1667, 0.6667, 0.1169], ["C", 0.3333, 0.0, 0.1169], ["C", 0.1667, 0.1667, 0.1169], ["C", 0.3333, 0.5, 0.1169], ["C", 0.5, 0.8333, 0.1169], ["C", 0.5, 0.3333, 0.1169], ["C", 0.6667, 0.6667, 0.1169], ["C", 0.8333, 0.0, 0.1169], ["C", 0.6667, 0.1667, 0.1169], ["C", 0.8333, 0.5, 0.1169], ["C", 0.0, 0.8333, 0.1169], ["C", 0.0, 0.3333, 0.1169], ["Si", 0.1667, 0.6667, 0.1558], ["Si", 0.3333, 0.0, 0.1558], ["Si", 0.1667, 0.1667, 0.1558], ["Si", 0.3333, 0.5, 0.1558], ["Si", 0.5, 0.8333, 0.1558], ["Si", 0.5, 0.3333, 0.1558], ["Si", 0.6667, 0.6667, 0.1558], ["Si", 0.8333, 0.0, 0.1558], ["Si", 0.6667, 0.1667, 0.1558], ["Si", 0.8333, 0.5, 0.1558], ["Si", 0.0, 0.8333, 0.1558], ["Si", 0.0, 0.3333, 0.1558], ["C", 1.0, 0.5, 0.1687], ["C", 0.1667, 0.8333, 0.1687], ["C", 0.0, 0.0, 0.1687], ["C", 0.1667, 0.3333, 0.1687], ["C", 0.3333, 0.6667, 0.1687], ["C", 0.3333, 0.1667, 0.1687], ["C", 0.5, 0.5, 0.1687], ["C", 0.6667, 0.8333, 0.1687], ["C", 0.5, 1.0, 0.1687], ["C", 0.6667, 0.3333, 0.1687], ["C", 0.8333, 0.6667, 0.1687], ["C", 0.8333, 0.1667, 0.1687], ["Si", 1.0, 0.5, 0.2078], ["Si", 0.1667, 0.8333, 0.2078], ["Si", 0.0, 0.0, 0.2078], ["Si", 0.1667, 0.3333, 0.2078], ["Si", 0.3333, 0.6667, 0.2078], ["Si", 0.3333, 0.1667, 0.2078], ["Si", 0.5, 0.5, 0.2078], ["Si", 0.6667, 0.8333, 0.2078], ["Si", 0.5, 1.0, 0.2078], ["Si", 0.6667, 0.3333, 0.2078], ["Si", 0.8333, 0.6667, 0.2078], ["Si", 0.8333, 0.1667, 0.2078], ["C", 0.1667, 0.6667, 0.2208], ["C", 0.3333, 0.0, 0.2208], ["C", 0.1667, 0.1667, 0.2208], ["C", 0.3333, 0.5, 0.2208], ["C", 0.5, 0.8333, 0.2208], ["C", 0.5, 0.3333, 0.2208], ["C", 0.6667, 0.6667, 0.2208], ["C", 0.8333, 0.0, 0.2208], ["C", 0.6667, 0.1667, 0.2208], ["C", 0.8333, 0.5, 0.2208], ["C", 0.0, 0.8333, 0.2208], ["C", 0.0, 0.3333, 0.2208], ["H", 0.1667, 0.6667, 0.2429], ["H", 0.3333, 0.0, 0.2429], ["H", 0.1667, 0.1667, 0.2429], ["H", 0.3333, 0.5, 0.2429], ["H", 0.5, 0.8333, 0.2429], ["H", 0.5, 0.3333, 0.2429], ["H", 0.6667, 0.6667, 0.2429], ["H", 0.8333, 0.0, 0.2429], ["H", 0.6667, 0.1667, 0.2429], ["H", 0.8333, 0.5, 0.2429], ["H", 0.0, 0.8333, 0.2429], ["H", 0.0, 0.3333, 0.2429], ["O", 0.1191, 0.6529, 0.6575], ["N", 0.4434, 0.9976, 0.6544], ["Tb", 0.6101, 0.6343, 0.7086], ["N", 0.9911, 0.4769, 0.9605], ["Tb", 0.1913, 0.0342, 0.9362], ["O", 0.6611, 0.5561, 0.6715], ["O", 0.8307, 0.6706, 0.9642], ["O", 0.8854, 0.9385, 0.848], ["N", 0.1038, 0.3638, 0.6773], ["O", 0.7637, 0.6889, 0.7434], ["N", 0.21, 0.5098, 0.8577], ["O", 0.9998, 0.9703, 0.7835], ["O", 0.639, 0.1667, 0.7956], ["O", 0.7258, 0.0023, 0.7626], ["Tb", 0.4758, 0.0976, 0.826], ["N", 0.7771, 0.1212, 0.6632], ["O", 0.775, 0.3157, 0.7167], ["N", 0.0556, 0.1412, 0.7257], ["Ba", 0.7467, 0.7099, 0.8116], ["O", 0.1719, 0.6571, 0.7289], ["Ba", 0.9665, 0.4097, 0.6325], ["O", 0.3456, 0.2076, 0.5976], ["N", 0.7001, 0.7892, 0.9019], ["Tb", 0.9142, 0.2223, 0.7018], ["O", 0.988, 0.9785, 0.5992], ["Tb", 0.3899, 0.2777, 0.8794], ["Ba", 0.4486, 0.5072, 0.6336], ["Tb", 0.1186, 0.0255, 0.8262], ["O", 0.231, 0.9238, 0.8449], ["O", 0.7087, 0.8657, 0.7075], ["Tb", 0.9945, 0.6556, 0.9392], ["Ba", 0.5927, 0.2851, 0.6806], ["O", 0.6992, 0.0637, 0.9146], ["O", 0.3381, 0.6721, 0.9654], ["Tb", 0.8589, 0.0044, 0.9366], ["Tb", 0.5032, 0.8504, 0.9409], ["Ba", 0.9108, 0.5549, 0.7429], ["O", 0.3402, 0.6542, 0.5992], ["O", 0.3624, 0.1888, 0.725], ["O", 0.3459, 0.2644, 0.6592], ["Tb", 0.886, 0.7721, 0.8794], ["Tb", 0.3082, 0.8997, 0.8847], ["O", 0.6986, 0.3602, 0.6009], ["Tb", 0.441, 0.6402, 0.8781], ["Tb", 0.7162, 0.9942, 0.8733], ["O", 0.7993, 0.54, 0.9064], ["Ba", 0.2419, 0.9333, 0.703], ["O", 0.8568, 0.2357, 0.8605], ["O", 0.3212, 0.1905, 0.9659], ["N", 0.1611, 0.8246, 0.603], ["O", 0.4363, 0.4681, 0.9043], ["Tb", 0.1676, 0.4393, 0.7562], ["O", 0.5205, 0.0299, 0.9645], ["Ba", 0.931, 0.7468, 0.6378], ["O", 0.561, 0.2871, 0.8539], ["Tb", 0.2189, 0.1403, 0.7625], ["N", 0.8605, 0.1635, 0.9646], ["Tb", 0.2619, 0.2917, 0.7005], ["Tb", 0.5766, 0.9367, 0.6854], ["O", 0.3617, 0.0991, 0.9042], ["O", 0.1138, 0.9625, 0.6593], ["N", 0.2156, 0.2358, 0.848], ["Tb", 0.6564, 0.032, 0.624], ["O", 0.0847, 0.8316, 0.9051], ["Tb", 0.6653, 0.1638, 0.752], ["O", 0.267, 0.591, 0.7899], ["Ba", 0.8851, 0.169, 0.8039], ["O", 0.6611, 0.847, 0.6009], ["O", 0.4342, 0.7172, 0.6639], ["O", 0.3101, 0.0819, 0.7969], ["O", 0.5029, 0.994, 0.7229], ["O", 0.2013, 0.3032, 0.7846], ["Tb", 0.2348, 0.5904, 0.6908], ["O", 0.4764, 0.9948, 0.5977], ["Tb", 0.3061, 0.072, 0.6333], ["Tb", 0.7431, 0.2466, 0.9443], ["O", 0.1657, 0.8433, 0.9637], ["O", 0.1577, 0.3452, 0.6006], ["O", 0.9353, 0.3441, 0.7633], ["O", 0.4853, 0.5064, 0.9659], ["Tb", 0.784, 0.4156, 0.8671], ["O", 0.6538, 0.3556, 0.966], ["O", 0.0107, 0.9972, 0.9659], ["O", 0.3672, 0.7579, 0.9055], ["N", 0.873, 0.6174, 0.8444], ["Tb", 0.8642, 0.9338, 0.7442], ["O", 0.0768, 0.1527, 0.9125], ["N", 0.3653, 0.5196, 0.7204], ["O", 0.6731, 0.8304, 0.9643], ["Ba", 0.4495, 0.7848, 0.757], ["Tb", 0.0764, 0.2849, 0.8743], ["Tb", 0.3059, 0.4496, 0.8214], ["O", 0.8395, 0.177, 0.5985], ["Ba", 0.0369, 0.1392, 0.6399], ["O", 0.5114, 0.944, 0.8551], ["Tb", 0.642, 0.5892, 0.9328], ["Ba", 0.1322, 0.6613, 0.8265], ["O", 0.515, 0.6052, 0.8373], ["Tb", 0.3075, 0.7797, 0.6317], ["Ba", 0.2188, 0.4063, 0.9462]]}, "structure_after_r2scan": {"lattice_angstrom": [[9.228, 5.328, 0.0], [-9.228, 5.328, 0.0], [0.0, 0.0, 48.474]], "sites_fractional": [["Si", 0.0046, 0.5013, 0.5589], ["Si", 0.1679, 0.8281, 0.5694], ["Si", 0.9965, 0.995, 0.5672], ["Si", 0.1631, 0.3305, 0.5687], ["Si", 0.3395, 0.666, 0.5663], ["Si", 0.3296, 0.1679, 0.5666], ["Si", 0.4964, 0.496, 0.558], ["Si", 0.6661, 0.8353, 0.5673], ["Si", 0.4964, 0.0037, 0.5658], ["Si", 0.6691, 0.3383, 0.569], ["Si", 0.8369, 0.669, 0.559], ["Si", 0.8292, 0.1647, 0.567], ["C", 0.1721, 0.6668, 0.5525], ["C", 0.3288, 0.9997, 0.5532], ["C", 0.1625, 0.1656, 0.5535], ["C", 0.3298, 0.4958, 0.5522], ["C", 0.5011, 0.8356, 0.5529], ["C", 0.5018, 0.3319, 0.5527], ["C", 0.6659, 0.6662, 0.553], ["C", 0.8322, 0.9994, 0.5532], ["C", 0.6667, 0.171, 0.5535], ["C", 0.8352, 0.5002, 0.5524], ["C", 0.0039, 0.8336, 0.5524], ["C", 0.9981, 0.3306, 0.5532], ["Si", 0.1686, 0.6678, 0.5133], ["Si", 0.3315, 0.9994, 0.5144], ["Si", 0.1653, 0.1662, 0.5146], ["Si", 0.3317, 0.4982, 0.5131], ["Si", 0.5007, 0.8348, 0.5142], ["Si", 0.4997, 0.3314, 0.5132], ["Si", 0.6667, 0.6675, 0.5125], ["Si", 0.8325, 0.0004, 0.5143], ["Si", 0.6663, 0.1674, 0.5144], ["Si", 0.8337, 0.4995, 0.5124], ["Si", 0.0019, 0.8342, 0.5134], ["Si", 0.9997, 0.3318, 0.5135], ["C", 0.1667, 0.5, 0.5005], ["C", 0.3333, 0.8333, 0.5005], ["C", 0.1667, 1.0, 0.5005], ["C", 0.3333, 0.3333, 0.5005], ["C", 0.5, 0.6667, 0.5005], ["C", 0.5, 0.1667, 0.5005], ["C", 0.6667, 0.5, 0.5005], ["C", 0.8333, 0.8333, 0.5005], ["C", 0.6667, 1.0, 0.5005], ["C", 0.8333, 0.3333, 0.5005], ["C", 0.0, 0.6667, 0.5005], ["C", 0.0, 0.1667, 0.5005], ["Si", 0.1667, 0.5, 0.4615], ["Si", 0.3333, 0.8333, 0.4615], ["Si", 0.1667, 1.0, 0.4615], ["Si", 0.3333, 0.3333, 0.4615], ["Si", 0.5, 0.6667, 0.4615], ["Si", 0.5, 0.1667, 0.4615], ["Si", 0.6667, 0.5, 0.4615], ["Si", 0.8333, 0.8333, 0.4615], ["Si", 0.6667, 1.0, 0.4615], ["Si", 0.8333, 0.3333, 0.4615], ["Si", 0.0, 0.6667, 0.4615], ["Si", 0.0, 0.1667, 0.4615], ["C", 0.1667, 0.6667, 0.4484], ["C", 0.3333, 0.0, 0.4484], ["C", 0.1667, 0.1667, 0.4484], ["C", 0.3333, 0.5, 0.4484], ["C", 0.5, 0.8333, 0.4484], ["C", 0.5, 0.3333, 0.4484], ["C", 0.6667, 0.6667, 0.4484], ["C", 0.8333, 0.0, 0.4484], ["C", 0.6667, 0.1667, 0.4484], ["C", 0.8333, 0.5, 0.4484], ["C", 0.0, 0.8333, 0.4484], ["C", 0.0, 0.3333, 0.4484], ["Si", 0.1667, 0.6667, 0.4095], ["Si", 0.3333, 0.0, 0.4095], ["Si", 0.1667, 0.1667, 0.4095], ["Si", 0.3333, 0.5, 0.4095], ["Si", 0.5, 0.8333, 0.4095], ["Si", 0.5, 0.3333, 0.4095], ["Si", 0.6667, 0.6667, 0.4095], ["Si", 0.8333, 0.0, 0.4095], ["Si", 0.6667, 0.1667, 0.4095], ["Si", 0.8333, 0.5, 0.4095], ["Si", 0.0, 0.8333, 0.4095], ["Si", 0.0, 0.3333, 0.4095], ["C", 1.0, 0.5, 0.3966], ["C", 0.1667, 0.8333, 0.3966], ["C", 0.0, 0.0, 0.3966], ["C", 0.1667, 0.3333, 0.3966], ["C", 0.3333, 0.6667, 0.3966], ["C", 0.3333, 0.1667, 0.3966], ["C", 0.5, 0.5, 0.3966], ["C", 0.6667, 0.8333, 0.3966], ["C", 0.5, 1.0, 0.3966], ["C", 0.6667, 0.3333, 0.3966], ["C", 0.8333, 0.6667, 0.3966], ["C", 0.8333, 0.1667, 0.3966], ["Si", 1.0, 0.5, 0.3576], ["Si", 0.1667, 0.8333, 0.3576], ["Si", 0.0, 0.0, 0.3576], ["Si", 0.1667, 0.3333, 0.3576], ["Si", 0.3333, 0.6667, 0.3576], ["Si", 0.3333, 0.1667, 0.3576], ["Si", 0.5, 0.5, 0.3576], ["Si", 0.6667, 0.8333, 0.3576], ["Si", 0.5, 1.0, 0.3576], ["Si", 0.6667, 0.3333, 0.3576], ["Si", 0.8333, 0.6667, 0.3576], ["Si", 0.8333, 0.1667, 0.3576], ["C", 0.1667, 0.6667, 0.3446], ["C", 0.3333, 0.0, 0.3446], ["C", 0.1667, 0.1667, 0.3446], ["C", 0.3333, 0.5, 0.3446], ["C", 0.5, 0.8333, 0.3446], ["C", 0.5, 0.3333, 0.3446], ["C", 0.6667, 0.6667, 0.3446], ["C", 0.8333, 0.0, 0.3446], ["C", 0.6667, 0.1667, 0.3446], ["C", 0.8333, 0.5, 0.3446], ["C", 0.0, 0.8333, 0.3446], ["C", 0.0, 0.3333, 0.3446], ["H", 0.1667, 0.6667, 0.3225], ["H", 0.3333, 0.0, 0.3225], ["H", 0.1667, 0.1667, 0.3225], ["H", 0.3333, 0.5, 0.3225], ["H", 0.5, 0.8333, 0.3225], ["H", 0.5, 0.3333, 0.3225], ["H", 0.6667, 0.6667, 0.3225], ["H", 0.8333, 0.0, 0.3225], ["H", 0.6667, 0.1667, 0.3225], ["H", 0.8333, 0.5, 0.3225], ["H", 0.0, 0.8333, 0.3225], ["H", 0.0, 0.3333, 0.3225], ["Si", 0.0034, 0.4975, 0.998], ["Si", 0.1663, 0.8335, 0.9984], ["Si", 0.9999, 0.9969, 0.0001], ["Si", 0.1647, 0.3316, 0.0095], ["Si", 0.3327, 0.6698, 0.0001], ["Si", 0.3359, 0.1713, 0.9989], ["Si", 0.4983, 0.4999, 0.9996], ["Si", 0.6683, 0.8329, 0.9998], ["Si", 0.5031, 0.005, 0.9984], ["Si", 0.6655, 0.3399, 0.9995], ["Si", 0.8328, 0.6655, 0.999], ["Si", 0.8372, 0.1664, 0.998], ["C", 0.1666, 0.668, 0.0125], ["C", 0.334, 0.0017, 0.0114], ["C", 0.1666, 0.1649, 0.0134], ["C", 0.3326, 0.5012, 0.0134], ["C", 0.5019, 0.8363, 0.0123], ["C", 0.4986, 0.3352, 0.0132], ["C", 0.6662, 0.6656, 0.0125], ["C", 0.8345, 0.9995, 0.0127], ["C", 0.6693, 0.1709, 0.0116], ["C", 0.8361, 0.5012, 0.0122], ["C", 0.9998, 0.8316, 0.0126], ["C", 0.9982, 0.3317, 0.0139], ["Si", 0.166, 0.6674, 0.0513], ["Si", 0.334, 0.0002, 0.051], ["Si", 0.1665, 0.1652, 0.0529], ["Si", 0.3339, 0.501, 0.0528], ["Si", 0.5003, 0.8347, 0.0514], ["Si", 0.5003, 0.3335, 0.0517], ["Si", 0.6672, 0.6662, 0.0515], ["Si", 0.8329, 0.9994, 0.0515], ["Si", 0.6671, 0.1672, 0.051], ["Si", 0.8342, 0.5007, 0.0511], ["Si", 0.9993, 0.832, 0.0514], ["Si", 0.9983, 0.333, 0.0528], ["C", 0.1667, 0.5, 0.0648], ["C", 0.3333, 0.8333, 0.0648], ["C", 0.1667, 1.0, 0.0648], ["C", 0.3333, 0.3333, 0.0648], ["C", 0.5, 0.6667, 0.0648], ["C", 0.5, 0.1667, 0.0648], ["C", 0.6667, 0.5, 0.0648], ["C", 0.8333, 0.8333, 0.0648], ["C", 0.6667, 1.0, 0.0648], ["C", 0.8333, 0.3333, 0.0648], ["C", 0.0, 0.6667, 0.0648], ["C", 0.0, 0.1667, 0.0648], ["Si", 0.1667, 0.5, 0.1039], ["Si", 0.3333, 0.8333, 0.1039], ["Si", 0.1667, 1.0, 0.1039], ["Si", 0.3333, 0.3333, 0.1039], ["Si", 0.5, 0.6667, 0.1039], ["Si", 0.5, 0.1667, 0.1039], ["Si", 0.6667, 0.5, 0.1039], ["Si", 0.8333, 0.8333, 0.1039], ["Si", 0.6667, 1.0, 0.1039], ["Si", 0.8333, 0.3333, 0.1039], ["Si", 0.0, 0.6667, 0.1039], ["Si", 0.0, 0.1667, 0.1039], ["C", 0.1667, 0.6667, 0.1169], ["C", 0.3333, 0.0, 0.1169], ["C", 0.1667, 0.1667, 0.1169], ["C", 0.3333, 0.5, 0.1169], ["C", 0.5, 0.8333, 0.1169], ["C", 0.5, 0.3333, 0.1169], ["C", 0.6667, 0.6667, 0.1169], ["C", 0.8333, 0.0, 0.1169], ["C", 0.6667, 0.1667, 0.1169], ["C", 0.8333, 0.5, 0.1169], ["C", 0.0, 0.8333, 0.1169], ["C", 0.0, 0.3333, 0.1169], ["Si", 0.1667, 0.6667, 0.1558], ["Si", 0.3333, 0.0, 0.1558], ["Si", 0.1667, 0.1667, 0.1558], ["Si", 0.3333, 0.5, 0.1558], ["Si", 0.5, 0.8333, 0.1558], ["Si", 0.5, 0.3333, 0.1558], ["Si", 0.6667, 0.6667, 0.1558], ["Si", 0.8333, 0.0, 0.1558], ["Si", 0.6667, 0.1667, 0.1558], ["Si", 0.8333, 0.5, 0.1558], ["Si", 0.0, 0.8333, 0.1558], ["Si", 0.0, 0.3333, 0.1558], ["C", 1.0, 0.5, 0.1687], ["C", 0.1667, 0.8333, 0.1687], ["C", 0.0, 0.0, 0.1687], ["C", 0.1667, 0.3333, 0.1687], ["C", 0.3333, 0.6667, 0.1687], ["C", 0.3333, 0.1667, 0.1687], ["C", 0.5, 0.5, 0.1687], ["C", 0.6667, 0.8333, 0.1687], ["C", 0.5, 1.0, 0.1687], ["C", 0.6667, 0.3333, 0.1687], ["C", 0.8333, 0.6667, 0.1687], ["C", 0.8333, 0.1667, 0.1687], ["Si", 1.0, 0.5, 0.2078], ["Si", 0.1667, 0.8333, 0.2078], ["Si", 0.0, 0.0, 0.2078], ["Si", 0.1667, 0.3333, 0.2078], ["Si", 0.3333, 0.6667, 0.2078], ["Si", 0.3333, 0.1667, 0.2078], ["Si", 0.5, 0.5, 0.2078], ["Si", 0.6667, 0.8333, 0.2078], ["Si", 0.5, 1.0, 0.2078], ["Si", 0.6667, 0.3333, 0.2078], ["Si", 0.8333, 0.6667, 0.2078], ["Si", 0.8333, 0.1667, 0.2078], ["C", 0.1667, 0.6667, 0.2208], ["C", 0.3333, 0.0, 0.2208], ["C", 0.1667, 0.1667, 0.2208], ["C", 0.3333, 0.5, 0.2208], ["C", 0.5, 0.8333, 0.2208], ["C", 0.5, 0.3333, 0.2208], ["C", 0.6667, 0.6667, 0.2208], ["C", 0.8333, 0.0, 0.2208], ["C", 0.6667, 0.1667, 0.2208], ["C", 0.8333, 0.5, 0.2208], ["C", 0.0, 0.8333, 0.2208], ["C", 0.0, 0.3333, 0.2208], ["H", 0.1667, 0.6667, 0.2429], ["H", 0.3333, 0.0, 0.2429], ["H", 0.1667, 0.1667, 0.2429], ["H", 0.3333, 0.5, 0.2429], ["H", 0.5, 0.8333, 0.2429], ["H", 0.5, 0.3333, 0.2429], ["H", 0.6667, 0.6667, 0.2429], ["H", 0.8333, 0.0, 0.2429], ["H", 0.6667, 0.1667, 0.2429], ["H", 0.8333, 0.5, 0.2429], ["H", 0.0, 0.8333, 0.2429], ["H", 0.0, 0.3333, 0.2429], ["O", 0.1082, 0.6052, 0.6634], ["N", 0.4357, 0.937, 0.6546], ["Tb", 0.5985, 0.5508, 0.7154], ["N", 0.0186, 0.4831, 0.9637], ["Tb", 0.1918, 0.023, 0.9354], ["O", 0.6572, 0.4921, 0.6759], ["O", 0.8293, 0.661, 0.9647], ["O", 0.9065, 0.9329, 0.8534], ["N", 0.0882, 0.3042, 0.6835], ["O", 0.7517, 0.6218, 0.7519], ["N", 0.207, 0.4512, 0.8576], ["O", 0.9865, 0.9287, 0.7855], ["O", 0.6088, 0.0709, 0.7925], ["O", 0.7601, 0.0133, 0.7516], ["Tb", 0.4655, 0.0354, 0.8258], ["N", 0.7666, 0.0554, 0.6665], ["O", 0.7673, 0.259, 0.72], ["N", 0.0557, 0.0485, 0.7244], ["Ba", 0.731, 0.6182, 0.8105], ["O", 0.1909, 0.6168, 0.7318], ["Ba", 0.9435, 0.3643, 0.6411], ["O", 0.3387, 0.1929, 0.5993], ["N", 0.6957, 0.7553, 0.9033], ["Tb", 0.8927, 0.1436, 0.7069], ["O", 0.984, 0.9636, 0.5995], ["Tb", 0.4196, 0.2642, 0.8762], ["Ba", 0.4792, 0.4576, 0.635], ["Tb", 0.1153, 0.9733, 0.8259], ["O", 0.2276, 0.866, 0.8439], ["O", 0.6618, 0.7742, 0.7151], ["Tb", 0.9872, 0.6347, 0.9399], ["Ba", 0.5833, 0.2189, 0.6813], ["O", 0.6805, 0.0294, 0.9144], ["O", 0.3386, 0.6663, 0.967], ["Tb", 0.8554, 0.9942, 0.9376], ["Tb", 0.4995, 0.827, 0.9398], ["Ba", 0.9188, 0.5115, 0.7394], ["O", 0.3517, 0.6484, 0.5985], ["O", 0.3964, 0.1555, 0.729], ["O", 0.3492, 0.2165, 0.6604], ["Tb", 0.8842, 0.7505, 0.8789], ["Tb", 0.2969, 0.8614, 0.8853], ["O", 0.6883, 0.3806, 0.6011], ["Tb", 0.4354, 0.6035, 0.8781], ["Tb", 0.7119, 0.9595, 0.8734], ["O", 0.7765, 0.4492, 0.9112], ["Ba", 0.2233, 0.8738, 0.7013], ["O", 0.8542, 0.1934, 0.8597], ["O", 0.3234, 0.1791, 0.9659], ["N", 0.1646, 0.8043, 0.6035], ["O", 0.4343, 0.4353, 0.9057], ["Tb", 0.1942, 0.4347, 0.7597], ["O", 0.5148, 0.0135, 0.9643], ["Ba", 0.9266, 0.7305, 0.6337], ["O", 0.5767, 0.2359, 0.8519], ["Tb", 0.2151, 0.0981, 0.7629], ["N", 0.8526, 0.1694, 0.9632], ["Tb", 0.2555, 0.2305, 0.7016], ["Tb", 0.5644, 0.8625, 0.6855], ["O", 0.3675, 0.0752, 0.9035], ["O", 0.1178, 0.923, 0.6568], ["N", 0.2325, 0.1827, 0.848], ["Tb", 0.649, 0.988, 0.6251], ["O", 0.0788, 0.8076, 0.9058], ["Tb", 0.5998, 0.1131, 0.7484], ["O", 0.3219, 0.5721, 0.7929], ["Ba", 0.8825, 0.1408, 0.7983], ["O", 0.6651, 0.8225, 0.6004], ["O", 0.4202, 0.65, 0.6627], ["O", 0.3031, 0.0292, 0.7962], ["O", 0.4821, 0.932, 0.7204], ["O", 0.189, 0.2584, 0.7847], ["Tb", 0.2384, 0.5327, 0.6937], ["O", 0.4929, 0.0134, 0.5989], ["Tb", 0.3135, 0.0262, 0.6301], ["Tb", 0.7018, 0.2166, 0.9405], ["O", 0.1576, 0.8315, 0.9644], ["O", 0.153, 0.3377, 0.6015], ["O", 0.9798, 0.385, 0.7752], ["O", 0.4822, 0.5024, 0.9664], ["Tb", 0.794, 0.3716, 0.8679], ["O", 0.6537, 0.3523, 0.9662], ["O", 0.0126, 0.9967, 0.9668], ["O", 0.3421, 0.7055, 0.9072], ["N", 0.879, 0.5844, 0.8476], ["Tb", 0.8594, 0.8746, 0.7461], ["O", 0.0694, 0.1285, 0.9138], ["N", 0.357, 0.4504, 0.7231], ["O", 0.6737, 0.8333, 0.966], ["Ba", 0.4862, 0.7663, 0.7581], ["Tb", 0.0692, 0.2141, 0.8714], ["Tb", 0.3109, 0.397, 0.8224], ["O", 0.8259, 0.1658, 0.6005], ["Ba", 0.0649, 0.1289, 0.6396], ["O", 0.4979, 0.8786, 0.8568], ["Tb", 0.6315, 0.5382, 0.9333], ["Ba", 0.1256, 0.6016, 0.8238], ["O", 0.5159, 0.5174, 0.8438], ["Tb", 0.2889, 0.7191, 0.6349], ["Ba", 0.2178, 0.4126, 0.9421]]}, "definitions": "The barrier for holes is the channel's valence edge less the insulator's, and that for electrons is the insulator's conduction edge less the channel's. By our own rule, the glass's valence edge passes over one filled level for every 20 anions, which in oxides usually puts it 0.2 to 0.7 eV under the highest, and with nitrogen can put it further. Its conduction edge passes over up to as many empty levels that are spread over fewer than ten atoms.", "notes_on_the_results": {"known_limit": "Against 12 measured cases on GaN and SiC, ten of this method's conduction edges were within about 0.8 eV, as often high as low. MgO's was about 3 eV too low, and that of an oxide of Al and Ti 1.5 eV too high. So a change in the barrier for electrons between insulators was no better than predicting none. Where our DFT code holds a lanthanide's 4f shell in the core, it uses pslibrary's PAW files with an added f projector. That projector was set by agreement with VASP, so a repeat in VASP isn't wholly independent. "}, "run_times": ["r²SCAN and HSE06 on the channel's crystal in our DFT code (8 atoms): 8 s on 16 vCPUs (Intel Xeon).", "melt, quench and vibrations of the glass with PET-MAD, 6 runs (96 atoms): 1,498 to 1,754 s each on 4 vCPUs (AMD EPYC).", "r²SCAN relaxation of the glass in our DFT code, 6 runs (96 atoms): 163 to 958 s each on 16 vCPUs (AMD EPYC, Intel Xeon).", "levels of the glass in our DFT code, once with HSE06 and twice with dielectric-dependent PBE0, 6 runs (96 atoms): 318 to 675 s each on 16 vCPUs (AMD EPYC, Intel Xeon).", "melt and quench of the insulator on the channel with PET-MAD, 10 runs (268 atoms): 740 to 1,811 s each on 16 vCPUs (AMD EPYC, Intel Xeon).", "r²SCAN relaxation of the stack in our DFT code, 10 runs (364 atoms): 273 to 986 s each on 16 vCPUs (AMD EPYC, Intel Xeon)."]}